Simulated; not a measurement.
{"series": "Permittivity and gap: perovskite SrTiO₃ with n times 1 Ta for Ti and 1 N for O, in the lowest arrangement found, stress-free", "what_changes": "the share", "about": "These values are gathered from the members' own records, and the series may have further members that aren't given here. A pair of members is compared in the methods that have both. The methods disagree on it if two put it in opposite orders, each by more than any stated margin, and it's otherwise too close to tell if one is within that margin. Signs are counted likewise. A percentage is null where the mean size is within the margin. Agreement between methods doesn't show that they're right.", "quantities": [{"quantity": "1000 over the mean static permittivity", "methods_and_checks": [{"for": ["n = 0"], "about": "DFT in VASP at 0 K, in small ordered cells, from structures that the learned potential PET-MAD proposed. Each functional has its own relaxations. A ferroelectric cell's permittivity is that of one frozen domain. So a dopant or strain that makes it more polar can lower it here, and yet raise it at room temperature, by bringing the Curie point nearer. No such permittivity has a check against measurements. Of the checks against measurements that bear on such cells, r²SCAN+rVV10 passed 2 and missed 2, as the members' records say. Undoped SrTiO₃ is slightly ferroelectric here in r²SCAN+rVV10 and PBEsol, but not in the LDA, so a change that undoes this can raise its permittivity. The real crystal isn't polar even when cold, because of its ions' quantum motion, which is left out here."}, {"for": ["n = 1 in 8 formula units, Sr₈Ti₇TaO₂₃N", "n = 1 in 4 formula units, Sr₄Ti₃TaO₁₁N"], "about": "DFT in VASP at 0 K, in small ordered cells, from structures that the learned potential PET-MAD proposed. Each functional has its own relaxations. A ferroelectric cell's permittivity is that of one frozen domain. So a dopant or strain that makes it more polar can lower it here, and yet raise it at room temperature, by bringing the Curie point nearer. No such permittivity has a check against measurements. Of the checks against measurements that bear on such cells, r²SCAN+rVV10 passed 2 and missed 3, as the members' records say. It missed the check of changes with doping and alloying. A doped cell is one arrangement in one shape of cell, either of which can decide the sign of a change. Undoped SrTiO₃ is slightly ferroelectric here in r²SCAN+rVV10 and PBEsol, but not in the LDA, so a change that undoes this can raise its permittivity. The real crystal isn't polar even when cold, because of its ions' quantum motion, which is left out here."}], "members": [{"member": "n = 0", "note": "By formal charges, its ions' shifts give a polarisation in µC/cm² of 8.6 in r²SCAN+rVV10, 13.5 in PBEsol and 0 in the LDA. Its own record lists a doubt.", "r²SCAN+rVV10": 1.5, "LDA": 1.5}, {"member": "n = 1 in 8 formula units, Sr₈Ti₇TaO₂₃N", "note": "Its own record lists a doubt.", "r²SCAN+rVV10": 4.2, "PBEsol": 5.0}, {"member": "n = 1 in 4 formula units, Sr₄Ti₃TaO₁₁N", "note": "By formal charges, its ions' shifts give a polarisation in µC/cm² of 9.1 in r²SCAN+rVV10, 10.1 in PBEsol and 6.4 in the LDA. Its own record lists a doubt.", "r²SCAN+rVV10": 6.9, "PBEsol": 5.5, "LDA": 6.5}]}, {"quantity": "the permittivity between fields of ±1 MV/cm along the most polarisable axis", "methods_and_checks": [{"for": ["n = 0"], "about": "DFT in VASP at 0 K, in small ordered cells, from structures that the learned potential PET-MAD proposed. Each functional has its own relaxations. Of the checks against measurements that bear on such cells, r²SCAN+rVV10 passed none and missed 1, as the members' records say."}, {"for": ["n = 1 in 8 formula units, Sr₈Ti₇TaO₂₃N", "n = 1 in 4 formula units, Sr₄Ti₃TaO₁₁N"], "about": "DFT in VASP at 0 K, in small ordered cells, from structures that the learned potential PET-MAD proposed. Each functional has its own relaxations. Of the checks against measurements that bear on such cells, r²SCAN+rVV10 passed none and missed 1, as the members' records say. A doped cell is one arrangement in one shape of cell, either of which can decide the sign of a change."}], "members": [{"member": "n = 0", "note": "The field switches it in r²SCAN+rVV10 and PBEsol. Its own record lists a doubt.", "r²SCAN+rVV10": 239.0, "PBEsol": 267.0, "LDA": 195.0}, {"member": "n = 1 in 8 formula units, Sr₈Ti₇TaO₂₃N", "note": "The field switches it in every functional. Its own record lists a doubt.", "r²SCAN+rVV10": 199.0, "PBEsol": 218.0}, {"member": "n = 1 in 4 formula units, Sr₄Ti₃TaO₁₁N", "note": "Its own record lists a doubt.", "r²SCAN+rVV10": 133.0, "PBEsol": 153.0, "LDA": 134.0}]}, {"quantity": "the gap, in eV", "methods_and_checks": [{"for": ["n = 0"], "about": "DFT in VASP at 0 K, in small ordered cells, from structures that the learned potential PET-MAD proposed. Each functional has its own relaxations, but for the hybrids and any G₀W₀, which are on the r²SCAN+rVV10 structures. Of the checks against measurements that bear on such cells, HSE06 passed 1 and missed none, as the members' records say."}, {"for": ["n = 1 in 8 formula units, Sr₈Ti₇TaO₂₃N", "n = 1 in 4 formula units, Sr₄Ti₃TaO₁₁N"], "about": "DFT in VASP at 0 K, in small ordered cells, from structures that the learned potential PET-MAD proposed. Each functional has its own relaxations, but for the hybrids and any G₀W₀, which are on the r²SCAN+rVV10 structures. Of the checks against measurements that bear on such cells, HSE06 passed 1 and missed none, as the members' records say. A doped cell is one arrangement in one shape of cell, either of which can decide the sign of a change."}], "members": [{"member": "n = 0", "note": "Its own record lists a doubt.", "r²SCAN+rVV10": 2.38, "PBEsol": 2.12, "LDA": 1.98, "HSE06": 3.49, "dielectric-dependent hybrid": 3.42}, {"member": "n = 1 in 8 formula units, Sr₈Ti₇TaO₂₃N", "note": "Its own record lists a doubt.", "r²SCAN+rVV10": 2.05, "PBEsol": 1.74, "LDA": 1.65, "HSE06": 3.05, "dielectric-dependent hybrid": 3.02}, {"member": "n = 1 in 4 formula units, Sr₄Ti₃TaO₁₁N", "note": "Its own record lists a doubt.", "r²SCAN+rVV10": 2.02, "PBEsol": 1.7, "LDA": 1.68, "HSE06": 2.99, "dielectric-dependent hybrid": 2.97}], "agreement": {"margin": 0.02, "all methods": {"on_each_member's_sign": {"agree": 3, "disagree": 0}, "on_each_pair's_order": {"agree": 2, "disagree": 1}}, "PBEsol against r²SCAN+rVV10": {"on_each_member's_sign": {"agree": 3, "disagree": 0}, "on_each_pair's_order": {"agree": 3, "disagree": 0}, "mean_difference": -0.297, "mean_absolute_difference_as_percent_of_the_mean_size": 13.8, "mean_absolute_difference_in_changes_between_members_as_percent_of_their_mean_size": 16.7}, "LDA against r²SCAN+rVV10": {"on_each_member's_sign": {"agree": 3, "disagree": 0}, "on_each_pair's_order": {"agree": 2, "disagree": 1}, "mean_difference": -0.38, "mean_absolute_difference_as_percent_of_the_mean_size": 17.7, "mean_absolute_difference_in_changes_between_members_as_percent_of_their_mean_size": 16.7}, "HSE06 against r²SCAN+rVV10": {"on_each_member's_sign": {"agree": 3, "disagree": 0}, "on_each_pair's_order": {"agree": 3, "disagree": 0}, "mean_difference": 1.03, "mean_absolute_difference_as_percent_of_the_mean_size": 47.8, "mean_absolute_difference_in_changes_between_members_as_percent_of_their_mean_size": 38.9}, "dielectric-dependent hybrid against r²SCAN+rVV10": {"on_each_member's_sign": {"agree": 3, "disagree": 0}, "on_each_pair's_order": {"agree": 3, "disagree": 0}, "mean_difference": 0.987, "mean_absolute_difference_as_percent_of_the_mean_size": 45.9, "mean_absolute_difference_in_changes_between_members_as_percent_of_their_mean_size": 25.0}}}]}